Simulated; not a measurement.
{"formula": "Ca2Mg2Al15", "space_group": "R-3m", "property": "optical response and colour of a metal", "method": {"name": "r²SCAN", "program": "dft", "known_error": "In our tests on 21 metals, its reflectance near 633 nm missed the measured one by 4 percentage points in the median, but by 19 to 28 in copper, TiN and AuAl₂, and in an earlier test by 38 in VN."}, "notes": ["The spectrum is that of independent particles, without local fields or spin–orbit coupling. The free electrons' damping isn't calculated, but taken as 0.1 eV. The transitions between bands are smeared by 0.1 eV, and their lifetimes, which would smooth peaks and dips, are left out.", "A reflectance is a flat surface's at normal incidence, and the colour is that of its mirror reflection in daylight. They and ε are means over polarisations. The film is free-standing and has that mean ε, and the sunlight is AM1.5G. The sphere is far smaller than the wavelength, and a value for a range is a mean over photon energy.", "The lowest plasmon is taken as the first energy at which ε₁ rises through zero with an ε₂ under 2, or under 5 if that zero is sharp. The strongest peak of energy loss can lie far higher. Over 8 eV ε₁ often grazes zero, so the plasmon can be many eV wide, and another zero could have counted. Its energy hasn't been tested against measurement."], "structure": {"cell": {"a": 9.455, "c": 13.856}, "sites": [["Ca", "6c", 0, 0, 0.3496], ["Mg", "6c", 0, 0, 0.1034], ["Al", "9d", 0.5, 0, 0.5], ["Al", "18f", 0.2948, 0, 0], ["Al", "18h", 0.1645, 0.8355, 0.4849]], "relaxed_in": "r²SCAN", "starting_structure": "a calculated one from the Alexandria database"}, "values": {"unscreened_plasma_energy_of_free_electrons_eV": 5.47, "least_unscreened_plasma_energy_over_polarisations_eV": 5.17, "polarisation_of_plasmon_and_onset": "along c", "lowest_plasmon_eV": 14.09, "interband_onset_eV": null, "reflectance_percent": {"450 nm": 81, "550 nm": 80, "633 nm": 79, "650 nm": 78}, "permittivity_at_633_nm": {"ε1": -30, "ε2": 32}, "interband_ε2": {"0.5 eV": 191, "0.75 eV": 96, "1 eV": 65, "1.25 eV": 51, "1.5 eV": 44, "2 eV": 30, "3 eV": 10, "5 eV": 2.7}, "plasmonic_quality_−ε1/ε2_at_633_nm": 0.93, "colour_CIELAB": {"L*": 92, "a*": 0, "b*": -1, "C*": 1}, "sunlight_absorbed_by_an_opaque_piece_percent": 19, "daylight_through_a_10_nm_film_percent": 11, "width_of_hyperbolic_range_eV": 0.0, "absorption_of_a_small_sphere_in_water_um2_per_um3": {"400 to 700 nm": 6.2, "700 to 1350 nm": 2.0}, "mean_interband_ε2_from_800_to_2500_nm": 78}, "ground_state": {"method": "r²SCAN", "program": "dft", "energy_above_hull_meV_per_atom": 19, "magnetic_order": "none"}, "notes_on_the_results": {"notes": ["The free electrons' plasma energy is 5.47 eV (5.2 across c and 6.0 along c). The plasmon is given for light polarised along c, where the crystal conducts best. With the transitions between bands, the lowest plasmon lies at 14.09 eV, where that polarisation's ε₁ rises through zero and ε₂, with the free electrons' part, is 0.05.", "For light polarised along c, the ε₂ of the transitions between bands is already over 1 at 0.3 eV, the lowest energy that is looked at, so no onset is given. A clear window, in which it stays under 1 just above the plasmon, is looked for only where the plasmon lies under 5 eV.", "At 633 nm, by axis, ε is −24 + 35i across c and −41 + 25i along c. Depending on the polarisation, it reflects 75% across c and 86% along c, a contrast of 10 points by the unrounded values.", "The absorption of a small sphere of it in water has no strong, clear peak between 0.5 and 5 eV, but rises to 75 μm² per μm³ by 5 eV. The sphere's plasmon needs ε₁ near −3.5 and a small ε₂."]}, "run_times": {"this_property": ["r²SCAN single point with independent-particle optics (19 atoms, 175 k-points, 114 empty bands, k·p interpolation between the k-points): 15 min on 4 vCPUs (AMD EPYC)."]}}